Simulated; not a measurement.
{"formula": "BiZn2VO6", "space_group": "P-1", "property": "surface energy and band edges", "of": {"face": "(0 1 0)", "termination": "O, with ZnO at 0.52 Å beneath it as cut"}, "method": {"name": "r²SCAN on a slab, with HSE06 for the band edges that are marked so", "program": "dft", "known_error": "In our tests on ten faces, ionisation energies were on average 0.4 eV off in HSE06 and 0.8 in r²SCAN, and up to 1.1 and 1.7 too low (MgO), and seven faces' affinities 0.3 and 0.4 eV off on average, and up to 0.9 and 1.2; the surface energy is untested."}, "notes": ["The band edges are the crystal's own, and leave out the face's states in the gap.", "The cut breaks 10.3 Zn–O (2.04 to 2.42 Å) and 5.2 Bi–O (2.21 Å) bonds per nm², for the two new faces together.", "The slab is bare and stoichiometric. A learned potential (PET-OMat) chose its cut and starting positions, from which r²SCAN relaxed it, with its middle held. A reconstruction may have been missed."], "values": {"surface_energy_J_per_m2": 0.73, "ionisation_energy_eV": 7.34, "electron_affinity_eV": 4.32, "ionisation_energy_hse06_eV": 7.9, "electron_affinity_hse06_eV": 3.86, "gap_at_face_eV": 2.73, "filled_surface_states_above_valence_top_eV": 0.17, "empty_surface_states_below_conduction_bottom_eV": 0.12, "tensile_surface_stress_averaged_over_directions_N_per_m": 0.6, "outer_atoms_move_out_from_slab_middle_A": {"O": -0.13}}, "structure": {"cell": {"a": 5.725, "b": 6.863, "c": 6.897, "alpha": 80.32, "beta": 79.11, "gamma": 80.56}, "sites": [["Bi", "2i", 0.2157, 0.2963, 0.2147], ["Zn", "2i", 0.2762, 0.9082, 0.5885], ["Zn", "2i", 0.2792, 0.3876, 0.6719], ["V", "2i", 0.2284, 0.8052, 0.1148], ["O", "2i", 0.009, 0.3131, 0.8941], ["O", "2i", 0.135, 0.6605, 0.6209], ["O", "2i", 0.1393, 0.9848, 0.279], ["O", "2i", 0.3373, 0.9058, 0.8823], ["O", "2i", 0.3581, 0.1904, 0.494], ["O", "2i", 0.4448, 0.6222, 0.1944]], "relaxed_in": "r²SCAN", "starting_structure": "a calculated one from the Materials Project", "slab": {"atoms": 60, "thickness_A": 20.1, "surface_cell": {"a": 5.73, "b": 6.9, "gamma": 100.9}}}, "ground_state": {"method": "r²SCAN", "program": "dft", "energy_above_hull_meV_per_atom": 3, "magnetic_order": "none"}, "notes_on_the_results": {"notes": ["The values leave out spin–orbit coupling, which takes the crystal's gap from 3.02 to 2.99 eV, and can move both band edges.", "Another cut of this face gives 0.61 J/m².", "The remaining notes are on the crystal's structure and ground state.", "Without spin–orbit coupling, a wide gap in r²SCAN of an oxide of Bi is typically within about 10% of the measured edge of absorption."]}, "run_times": {"this_property": ["The learned potential PET-OMat, first guess at the structure, which DFT may not use (20 atoms): 8 s on 4 vCPUs (Intel Xeon).", "The learned potential PET-OMat, screening and relaxations of candidate slabs, 4 runs: from 89 s (at most 128 atoms, 1 face) to 9.8 min (at most 128 atoms, 15 faces) on 16 vCPUs (Intel Xeon), summing to 17 min.", "r²SCAN relaxation in a fixed cell, 8 runs (9 k-points, cell with vacuum): from 22 s (40 atoms, 9 steps) to 50 s (60 atoms, 8 steps) on 16 vCPUs (AMD EPYC), summing to 4.3 min.", "r²SCAN single point, 9 runs (cell with vacuum): from 11 s (40 atoms, 6 k-points) to 27 s (60 atoms, 12 k-points) on 16 vCPUs (AMD EPYC), summing to 2.7 min.", "r²SCAN single point, 6 runs: from 19 s (20 atoms, 45 k-points) to 39 s (40 atoms, 6 k-points, cell with vacuum) on 4 vCPUs (AMD EPYC), summing to 3.1 min.", "r²SCAN single point with band energies, 4 runs (60 atoms, cell with vacuum): from 40 s (9 k-points, bands at 20 k-points) to 62 s (12 k-points, bands at 29 k-points) on 16 vCPUs (AMD EPYC), summing to 3.4 min.", "r²SCAN single point with band energies, 2 runs (20 atoms, bands at 1 k-point): 12 s (30 k-points) and 13 s (36 k-points) on 4 vCPUs (AMD EPYC).", "HSE06 single point with band energies (20 atoms, 30 k-points, bands at 5 k-points): 24 s on 16 vCPUs (AMD EPYC).", "HSE06 single point, 4 runs (40 atoms, cell with vacuum): from 6.1 min to 9.1 min (both of those: 6 k-points) on 16 vCPUs (AMD EPYC), summing to 28 min.", "Together these used 15 vCPU-hours.", "These runs were for 4 cuts of its faces together."]}}